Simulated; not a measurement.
{"material": "amorphous Y₀.₇B₀.₃O₁.₀₉N₀.₂₇ on 4H-SiC", "family": "amorphous insulators on GaN and silicon carbide", "design": {"channel": "4H-SiC", "host": "Y", "guest": "B", "share": 0.3, "nitrogen": 0.2}, "what": "one periodic stack of amorphous Y₀.₇B₀.₃O₁.₀₉N₀.₂₇ and 4H-SiC(0001), with two interfaces", "formula": "Y31B13C120H24N14O57Si120", "method": "Quenched from the melt with the learned potential PET-MAD, and partly relaxed in r²SCAN with the channel's inner planes held. The barriers use this stack's line-up, HSE06 edges for the channel, and dielectric-dependent PBE0 edges for the vibrating glass. The channel is two mirrored halves, whose backs are capped with hydrogen and face each other across a gap.", "check_against_measurements": {"summary": "Barriers for holes were compared with 18 photoemission values from three groups, mostly of simple oxides on GaN. A change of insulator within one group's values was 0.63 eV off, against 1.03 eV for predicting no change, but among the metal oxides alone it was hardly better than predicting no change. Barriers for electrons failed the same check (1.6 eV off, no better than no change), and oxynitrides, the interface's own dipole and the other properties are unchecked.", "properties": {"barrier for holes": {"bar": "missed, with an error in a change of 0.63 eV, where 0.5 was allowed and predicting no change gives 1.03", "least_change_taken_as_resolved": "0.65 eV"}}, "failed": {"barrier for electrons": "an error in a change of 1.63 eV, against a bar of 0.50 and 1.60 for predicting no change"}}, "known_limit": "Against 12 measured cases on GaN and SiC, ten of this method's conduction edges were within about 0.8 eV, as often high as low. MgO's was about 3 eV too low, and that of an oxide of Al and Ti 1.5 eV too high. So a change in the barrier for electrons between insulators was no better than predicting none.", "caveats": ["By our own rule, a cell is partly crystallised if its cations' strongest Bragg peak is over half a perfect crystal's. Glassy ones have 0.15 to 0.4 of it, and some lie between.", "The hybrid's gaps of these glasses can miss those of real films by about 2 eV either way. Silica's is 9.9 eV against a measured 8.9 (Afanas'ev and Stesmans, 2000), and MgO's barriers on GaN are 2.3 eV for holes and 0.1 for electrons, against a measured 1.2 and 2.8 (Supardan and colleagues, 2019)."], "quench_ps": 13.8, "partly_crystallised": false, "strongest_bragg_peak_of_the_cations": 0.175, "barriers_ev": {"electrons": 0.155, "holes": 1.826}, "r2scan_gap_at_one_k_point_ev": 2.437, "largest_force_left_ev_angstrom": 0.115, "structure_from_learned_potential": {"lattice_angstrom": [[9.228, 5.328, 0.0], [-9.228, 5.328, 0.0], [0.0, 0.0, 45.081]], "sites_fractional": [["Si", 0.003, 0.5049, 0.6067], ["Si", 0.1663, 0.8382, 0.6079], ["Si", 0.99, 0.9999, 0.6079], ["Si", 0.1665, 0.3338, 0.6071], ["Si", 0.3312, 0.6697, 0.6086], ["Si", 0.3269, 0.1651, 0.6085], ["Si", 0.5144, 0.5062, 0.6103], ["Si", 0.662, 0.8341, 0.6082], ["Si", 0.4974, 0.0002, 0.6083], ["Si", 0.6647, 0.3307, 0.6073], ["Si", 0.8329, 0.6675, 0.6065], ["Si", 0.831, 0.1679, 0.6064], ["C", 0.1674, 0.6713, 0.5936], ["C", 0.3321, 0.0024, 0.5938], ["C", 0.1616, 0.1656, 0.5942], ["C", 0.339, 0.5023, 0.5967], ["C", 0.4968, 0.8336, 0.5941], ["C", 0.498, 0.334, 0.5953], ["C", 0.6679, 0.6702, 0.5936], ["C", 0.8275, 0.9997, 0.5932], ["C", 0.6642, 0.166, 0.5932], ["C", 0.8323, 0.4992, 0.5936], ["C", 0.9986, 0.836, 0.5943], ["C", 0.0015, 0.3359, 0.5937], ["Si", 0.1672, 0.668, 0.5519], ["Si", 0.3332, 0.0004, 0.5521], ["Si", 0.1656, 0.1662, 0.5521], ["Si", 0.3353, 0.5006, 0.5529], ["Si", 0.4993, 0.8335, 0.5523], ["Si", 0.4994, 0.3337, 0.5526], ["Si", 0.6663, 0.667, 0.5519], ["Si", 0.832, 0.9995, 0.5518], ["Si", 0.6659, 0.1662, 0.5518], ["Si", 0.8331, 0.4996, 0.5518], ["Si", 0.9998, 0.8339, 0.5521], ["Si", 0.0003, 0.3337, 0.5518], ["C", 0.1667, 0.5, 0.5382], ["C", 0.3333, 0.8333, 0.5382], ["C", 0.1667, 1.0, 0.5382], ["C", 0.3333, 0.3333, 0.5382], ["C", 0.5, 0.6667, 0.5382], ["C", 0.5, 0.1667, 0.5382], ["C", 0.6667, 0.5, 0.5382], ["C", 0.8333, 0.8333, 0.5382], ["C", 0.6667, 1.0, 0.5382], ["C", 0.8333, 0.3333, 0.5382], ["C", 0.0, 0.6667, 0.5382], ["C", 0.0, 0.1667, 0.5382], ["Si", 0.1667, 0.5, 0.4962], ["Si", 0.3333, 0.8333, 0.4962], ["Si", 0.1667, 1.0, 0.4962], ["Si", 0.3333, 0.3333, 0.4962], ["Si", 0.5, 0.6667, 0.4962], ["Si", 0.5, 0.1667, 0.4962], ["Si", 0.6667, 0.5, 0.4962], ["Si", 0.8333, 0.8333, 0.4962], ["Si", 0.6667, 1.0, 0.4962], ["Si", 0.8333, 0.3333, 0.4962], ["Si", 0.0, 0.6667, 0.4962], ["Si", 0.0, 0.1667, 0.4962], ["C", 0.1667, 0.6667, 0.4822], ["C", 0.3333, 0.0, 0.4822], ["C", 0.1667, 0.1667, 0.4822], ["C", 0.3333, 0.5, 0.4822], ["C", 0.5, 0.8333, 0.4822], ["C", 0.5, 0.3333, 0.4822], ["C", 0.6667, 0.6667, 0.4822], ["C", 0.8333, 0.0, 0.4822], ["C", 0.6667, 0.1667, 0.4822], ["C", 0.8333, 0.5, 0.4822], ["C", 0.0, 0.8333, 0.4822], ["C", 0.0, 0.3333, 0.4822], ["Si", 0.1667, 0.6667, 0.4403], ["Si", 0.3333, 0.0, 0.4403], ["Si", 0.1667, 0.1667, 0.4403], ["Si", 0.3333, 0.5, 0.4403], ["Si", 0.5, 0.8333, 0.4403], ["Si", 0.5, 0.3333, 0.4403], ["Si", 0.6667, 0.6667, 0.4403], ["Si", 0.8333, 0.0, 0.4403], ["Si", 0.6667, 0.1667, 0.4403], ["Si", 0.8333, 0.5, 0.4403], ["Si", 0.0, 0.8333, 0.4403], ["Si", 0.0, 0.3333, 0.4403], ["C", 1.0, 0.5, 0.4265], ["C", 0.1667, 0.8333, 0.4265], ["C", 0.0, 0.0, 0.4265], ["C", 0.1667, 0.3333, 0.4265], ["C", 0.3333, 0.6667, 0.4265], ["C", 0.3333, 0.1667, 0.4265], ["C", 0.5, 0.5, 0.4265], ["C", 0.6667, 0.8333, 0.4265], ["C", 0.5, 1.0, 0.4265], ["C", 0.6667, 0.3333, 0.4265], ["C", 0.8333, 0.6667, 0.4265], ["C", 0.8333, 0.1667, 0.4265], ["Si", 1.0, 0.5, 0.3845], ["Si", 0.1667, 0.8333, 0.3845], ["Si", 0.0, 0.0, 0.3845], ["Si", 0.1667, 0.3333, 0.3845], ["Si", 0.3333, 0.6667, 0.3845], ["Si", 0.3333, 0.1667, 0.3845], ["Si", 0.5, 0.5, 0.3845], ["Si", 0.6667, 0.8333, 0.3845], ["Si", 0.5, 1.0, 0.3845], ["Si", 0.6667, 0.3333, 0.3845], ["Si", 0.8333, 0.6667, 0.3845], ["Si", 0.8333, 0.1667, 0.3845], ["C", 0.1667, 0.6667, 0.3705], ["C", 0.3333, 0.0, 0.3705], ["C", 0.1667, 0.1667, 0.3705], ["C", 0.3333, 0.5, 0.3705], ["C", 0.5, 0.8333, 0.3705], ["C", 0.5, 0.3333, 0.3705], ["C", 0.6667, 0.6667, 0.3705], ["C", 0.8333, 0.0, 0.3705], ["C", 0.6667, 0.1667, 0.3705], ["C", 0.8333, 0.5, 0.3705], ["C", 0.0, 0.8333, 0.3705], ["C", 0.0, 0.3333, 0.3705], ["H", 0.1667, 0.6667, 0.3468], ["H", 0.3333, 0.0, 0.3468], ["H", 0.1667, 0.1667, 0.3468], ["H", 0.3333, 0.5, 0.3468], ["H", 0.5, 0.8333, 0.3468], ["H", 0.5, 0.3333, 0.3468], ["H", 0.6667, 0.6667, 0.3468], ["H", 0.8333, 0.0, 0.3468], ["H", 0.6667, 0.1667, 0.3468], ["H", 0.8333, 0.5, 0.3468], ["H", 0.0, 0.8333, 0.3468], ["H", 0.0, 0.3333, 0.3468], ["Si", 0.9975, 0.5042, 0.0006], ["Si", 0.1649, 0.8373, 0.9989], ["Si", 0.9992, 0.0047, 0.9964], ["Si", 0.1653, 0.3456, 0.9998], ["Si", 0.3343, 0.6756, 0.0004], ["Si", 0.3415, 0.1677, 0.0016], ["Si", 0.4925, 0.4953, 0.9997], ["Si", 0.6629, 0.8266, 0.9996], ["Si", 0.4984, 0.9968, 0.9971], ["Si", 0.6665, 0.3398, 0.9996], ["Si", 0.8357, 0.6667, 0.0013], ["Si", 0.8292, 0.1705, 0.9982], ["C", 0.1651, 0.6697, 0.0137], ["C", 0.3334, 0.9978, 0.0139], ["C", 0.1689, 0.173, 0.0113], ["C", 0.3326, 0.5069, 0.0139], ["C", 0.5016, 0.8356, 0.0139], ["C", 0.5009, 0.3362, 0.0151], ["C", 0.665, 0.6619, 0.0134], ["C", 0.8314, 0.0013, 0.012], ["C", 0.6621, 0.168, 0.0123], ["C", 0.8334, 0.5016, 0.015], ["C", 0.9989, 0.8384, 0.0131], ["C", 0.9963, 0.3363, 0.0134], ["Si", 0.1665, 0.6674, 0.0557], ["Si", 0.3337, 0.9992, 0.0556], ["Si", 0.1666, 0.1675, 0.0548], ["Si", 0.3333, 0.5013, 0.0558], ["Si", 0.5005, 0.8343, 0.0557], ["Si", 0.5005, 0.3339, 0.0563], ["Si", 0.6664, 0.6656, 0.0557], ["Si", 0.8331, 0.0002, 0.0548], ["Si", 0.6652, 0.1662, 0.0549], ["Si", 0.8332, 0.5, 0.0564], ["Si", 1.0, 0.8349, 0.0554], ["Si", 0.9991, 0.3336, 0.0556], ["C", 0.1667, 0.5, 0.0697], ["C", 0.3333, 0.8333, 0.0697], ["C", 0.1667, 1.0, 0.0697], ["C", 0.3333, 0.3333, 0.0697], ["C", 0.5, 0.6667, 0.0697], ["C", 0.5, 0.1667, 0.0697], ["C", 0.6667, 0.5, 0.0697], ["C", 0.8333, 0.8333, 0.0697], ["C", 0.6667, 1.0, 0.0697], ["C", 0.8333, 0.3333, 0.0697], ["C", 0.0, 0.6667, 0.0697], ["C", 0.0, 0.1667, 0.0697], ["Si", 0.1667, 0.5, 0.1117], ["Si", 0.3333, 0.8333, 0.1117], ["Si", 0.1667, 1.0, 0.1117], ["Si", 0.3333, 0.3333, 0.1117], ["Si", 0.5, 0.6667, 0.1117], ["Si", 0.5, 0.1667, 0.1117], ["Si", 0.6667, 0.5, 0.1117], ["Si", 0.8333, 0.8333, 0.1117], ["Si", 0.6667, 1.0, 0.1117], ["Si", 0.8333, 0.3333, 0.1117], ["Si", 0.0, 0.6667, 0.1117], ["Si", 0.0, 0.1667, 0.1117], ["C", 0.1667, 0.6667, 0.1257], ["C", 0.3333, 0.0, 0.1257], ["C", 0.1667, 0.1667, 0.1257], ["C", 0.3333, 0.5, 0.1257], ["C", 0.5, 0.8333, 0.1257], ["C", 0.5, 0.3333, 0.1257], ["C", 0.6667, 0.6667, 0.1257], ["C", 0.8333, 0.0, 0.1257], ["C", 0.6667, 0.1667, 0.1257], ["C", 0.8333, 0.5, 0.1257], ["C", 0.0, 0.8333, 0.1257], ["C", 0.0, 0.3333, 0.1257], ["Si", 0.1667, 0.6667, 0.1676], ["Si", 0.3333, 0.0, 0.1676], ["Si", 0.1667, 0.1667, 0.1676], ["Si", 0.3333, 0.5, 0.1676], ["Si", 0.5, 0.8333, 0.1676], ["Si", 0.5, 0.3333, 0.1676], ["Si", 0.6667, 0.6667, 0.1676], ["Si", 0.8333, 0.0, 0.1676], ["Si", 0.6667, 0.1667, 0.1676], ["Si", 0.8333, 0.5, 0.1676], ["Si", 0.0, 0.8333, 0.1676], ["Si", 0.0, 0.3333, 0.1676], ["C", 1.0, 0.5, 0.1814], ["C", 0.1667, 0.8333, 0.1814], ["C", 0.0, 0.0, 0.1814], ["C", 0.1667, 0.3333, 0.1814], ["C", 0.3333, 0.6667, 0.1814], ["C", 0.3333, 0.1667, 0.1814], ["C", 0.5, 0.5, 0.1814], ["C", 0.6667, 0.8333, 0.1814], ["C", 0.5, 1.0, 0.1814], ["C", 0.6667, 0.3333, 0.1814], ["C", 0.8333, 0.6667, 0.1814], ["C", 0.8333, 0.1667, 0.1814], ["Si", 1.0, 0.5, 0.2234], ["Si", 0.1667, 0.8333, 0.2234], ["Si", 0.0, 0.0, 0.2234], ["Si", 0.1667, 0.3333, 0.2234], ["Si", 0.3333, 0.6667, 0.2234], ["Si", 0.3333, 0.1667, 0.2234], ["Si", 0.5, 0.5, 0.2234], ["Si", 0.6667, 0.8333, 0.2234], ["Si", 0.5, 1.0, 0.2234], ["Si", 0.6667, 0.3333, 0.2234], ["Si", 0.8333, 0.6667, 0.2234], ["Si", 0.8333, 0.1667, 0.2234], ["C", 0.1667, 0.6667, 0.2374], ["C", 0.3333, 0.0, 0.2374], ["C", 0.1667, 0.1667, 0.2374], ["C", 0.3333, 0.5, 0.2374], ["C", 0.5, 0.8333, 0.2374], ["C", 0.5, 0.3333, 0.2374], ["C", 0.6667, 0.6667, 0.2374], ["C", 0.8333, 0.0, 0.2374], ["C", 0.6667, 0.1667, 0.2374], ["C", 0.8333, 0.5, 0.2374], ["C", 0.0, 0.8333, 0.2374], ["C", 0.0, 0.3333, 0.2374], ["H", 0.1667, 0.6667, 0.2611], ["H", 0.3333, 0.0, 0.2611], ["H", 0.1667, 0.1667, 0.2611], ["H", 0.3333, 0.5, 0.2611], ["H", 0.5, 0.8333, 0.2611], ["H", 0.5, 0.3333, 0.2611], ["H", 0.6667, 0.6667, 0.2611], ["H", 0.8333, 0.0, 0.2611], ["H", 0.6667, 0.1667, 0.2611], ["H", 0.8333, 0.5, 0.2611], ["H", 0.0, 0.8333, 0.2611], ["H", 0.0, 0.3333, 0.2611], ["N", 0.9979, 0.7747, 0.7064], ["O", 0.6095, 0.6823, 0.8328], ["B", 0.0114, 0.1708, 0.7177], ["O", 0.8505, 0.652, 0.9636], ["O", 0.1587, 0.1913, 0.8417], ["B", 0.1875, 0.7689, 0.7827], ["O", 0.1672, 0.3702, 0.9634], ["Y", 0.6725, 0.3626, 0.8566], ["O", 0.303, 0.89, 0.7689], ["N", 0.8283, 0.0691, 0.8832], ["O", 0.3833, 0.1176, 0.8424], ["O", 0.5225, 0.428, 0.8361], ["O", 0.187, 0.6416, 0.787], ["O", 0.8315, 0.1724, 0.6423], ["B", 0.9006, 0.6174, 0.7023], ["O", 0.8247, 0.1742, 0.9623], ["O", 0.6516, 0.8301, 0.6444], ["O", 0.6634, 0.1869, 0.6986], ["N", 0.7402, 0.5636, 0.6923], ["O", 0.2518, 0.136, 0.778], ["Y", 0.4681, 0.6661, 0.6789], ["O", 0.6716, 0.3614, 0.9636], ["Y", 0.6316, 0.5809, 0.9307], ["O", 0.5401, 0.9743, 0.8157], ["N", 0.8598, 0.5682, 0.8395], ["Y", 0.8467, 0.348, 0.6713], ["B", 0.7247, 0.1058, 0.8847], ["N", 0.0395, 0.8765, 0.8756], ["B", 0.4932, 0.5394, 0.8334], ["Y", 0.0373, 0.657, 0.873], ["N", 0.3087, 0.6913, 0.7105], ["Y", 0.7617, 0.1254, 0.8025], ["O", 0.697, 0.2839, 0.8116], ["O", 0.4696, 0.4771, 0.9638], ["O", 0.8246, 0.6565, 0.6429], ["B", 0.6344, 0.4623, 0.7627], ["O", 0.2361, 0.8007, 0.8443], ["Y", 0.1096, 0.9784, 0.6751], ["O", 0.9766, 0.0315, 0.7086], ["O", 0.4916, 0.8139, 0.8692], ["Y", 0.1279, 0.9387, 0.7479], ["Y", 0.0396, 0.2815, 0.8694], ["Y", 0.1446, 0.9665, 0.8333], ["O", 0.8915, 0.8624, 0.7672], ["O", 0.3651, 0.1705, 0.9658], ["Y", 0.4686, 0.1244, 0.7953], ["Y", 0.1543, 0.6841, 0.6768], ["O", 0.9467, 0.2372, 0.7032], ["B", 0.9231, 0.5845, 0.9493], ["B", 0.7085, 0.5789, 0.6619], ["O", 0.2907, 0.0888, 0.7097], ["N", 0.4569, 0.6038, 0.9034], ["Y", 0.1612, 0.2877, 0.7988], ["Y", 0.0301, 0.8576, 0.928], ["B", 0.2399, 0.364, 0.6688], ["Y", 0.387, 0.9629, 0.8781], ["O", 0.6553, 0.801, 0.9638], ["Y", 0.2138, 0.2116, 0.9439], ["Y", 0.7927, 0.9885, 0.9385], ["Y", 0.7896, 0.0065, 0.6763], ["Y", 0.1385, 0.4788, 0.7337], ["B", 0.3778, 0.8357, 0.9471], ["O", 0.9898, 0.3213, 0.824], ["Y", 0.7764, 0.6635, 0.8049], ["N", 0.6394, 0.8352, 0.7087], ["O", 0.115, 0.2426, 0.7387], ["Y", 0.2321, 0.5339, 0.9254], ["O", 0.9695, 0.9998, 0.644], ["O", 0.7962, 0.7993, 0.9134], ["O", 0.3098, 0.1554, 0.6447], ["N", 0.3159, 0.4118, 0.693], ["Y", 0.7559, 0.3052, 0.7399], ["O", 0.5639, 0.5283, 0.648], ["B", 0.9129, 0.9549, 0.7904], ["N", 0.9533, 0.5161, 0.7071], ["O", 0.5486, 0.3168, 0.7556], ["O", 0.1569, 0.8351, 0.9631], ["O", 0.493, 0.0034, 0.6442], ["O", 0.2032, 0.3126, 0.9027], ["O", 0.1637, 0.3277, 0.6447], ["O", 0.9483, 0.3577, 0.7648], ["O", 0.323, 0.8033, 0.9181], ["O", 0.0917, 0.491, 0.8864], ["O", 0.9886, 0.5187, 0.9633], ["O", 0.3338, 0.7003, 0.9634], ["Y", 0.3541, 0.2812, 0.8744], ["O", 0.0125, 0.5126, 0.6427], ["Y", 0.7667, 0.7452, 0.7265], ["Y", 0.9496, 0.4848, 0.8027], ["N", 0.0037, 0.0158, 0.9575], ["O", 0.3257, 0.4642, 0.7642], ["O", 0.6602, 0.3237, 0.6437], ["O", 0.3239, 0.1104, 0.9066], ["O", 0.9024, 0.8993, 0.8188], ["Y", 0.4869, 0.864, 0.7398], ["B", 0.4649, 0.5835, 0.768], ["B", 0.475, 0.7132, 0.8875], ["O", 0.321, 0.6689, 0.6448], ["O", 0.1628, 0.8459, 0.6444], ["O", 0.4836, 0.7177, 0.7748], ["O", 0.9413, 0.0905, 0.7865], ["N", 0.6281, 0.1488, 0.8868], ["N", 0.4832, 0.9748, 0.9585], ["Y", 0.5355, 0.1934, 0.9337], ["O", 0.5755, 0.3922, 0.8992], ["N", 0.5939, 0.5716, 0.7631], ["Y", 0.8208, 0.8532, 0.8685], ["O", 0.0682, 0.7824, 0.789], ["Y", 0.4821, 0.1542, 0.6728], ["Y", 0.3443, 0.2958, 0.7343], ["Y", 0.3985, 0.7452, 0.8213], ["O", 0.3537, 0.5101, 0.8283], ["O", 0.936, 0.6127, 0.9197], ["O", 0.7801, 0.5109, 0.7685], ["O", 0.6306, 0.0932, 0.7616]]}, "structure_after_r2scan": {"lattice_angstrom": [[9.228, 5.328, 0.0], [-9.228, 5.328, 0.0], [0.0, 0.0, 45.081]], "sites_fractional": [["Si", 0.0032, 0.503, 0.607], ["Si", 0.1671, 0.836, 0.6081], ["Si", 0.9914, 0.9983, 0.6082], ["Si", 0.1675, 0.3326, 0.6075], ["Si", 0.3319, 0.6676, 0.6088], ["Si", 0.3277, 0.1632, 0.6089], ["Si", 0.515, 0.5045, 0.6105], ["Si", 0.6628, 0.8324, 0.6084], ["Si", 0.4984, 0.998, 0.6084], ["Si", 0.665, 0.3289, 0.6076], ["Si", 0.8336, 0.6659, 0.6069], ["Si", 0.8322, 0.1663, 0.6068], ["C", 0.1678, 0.6694, 0.5938], ["C", 0.3329, 0.0009, 0.5941], ["C", 0.1628, 0.1646, 0.5946], ["C", 0.3393, 0.5006, 0.5969], ["C", 0.4975, 0.8317, 0.5941], ["C", 0.4984, 0.3323, 0.5955], ["C", 0.6688, 0.6688, 0.5938], ["C", 0.8288, 0.9985, 0.5935], ["C", 0.6653, 0.1647, 0.5935], ["C", 0.8326, 0.498, 0.5939], ["C", 0.9994, 0.8343, 0.5946], ["C", 0.0024, 0.3345, 0.594], ["Si", 0.1673, 0.6677, 0.5521], ["Si", 0.3333, 0.0001, 0.5523], ["Si", 0.1657, 0.1659, 0.5523], ["Si", 0.3354, 0.5003, 0.553], ["Si", 0.4994, 0.8332, 0.5523], ["Si", 0.4994, 0.3333, 0.5527], ["Si", 0.6665, 0.6668, 0.5521], ["Si", 0.8321, 0.9993, 0.5519], ["Si", 0.6661, 0.166, 0.552], ["Si", 0.8331, 0.4993, 0.552], ["Si", 0.9999, 0.8336, 0.5523], ["Si", 0.0004, 0.3333, 0.552], ["C", 0.1667, 0.5, 0.5382], ["C", 0.3333, 0.8333, 0.5382], ["C", 0.1667, 1.0, 0.5382], ["C", 0.3333, 0.3333, 0.5382], ["C", 0.5, 0.6667, 0.5382], ["C", 0.5, 0.1667, 0.5382], ["C", 0.6667, 0.5, 0.5382], ["C", 0.8333, 0.8333, 0.5382], ["C", 0.6667, 1.0, 0.5382], ["C", 0.8333, 0.3333, 0.5382], ["C", 0.0, 0.6667, 0.5382], ["C", 0.0, 0.1667, 0.5382], ["Si", 0.1667, 0.5, 0.4962], ["Si", 0.3333, 0.8333, 0.4962], ["Si", 0.1667, 1.0, 0.4962], ["Si", 0.3333, 0.3333, 0.4962], ["Si", 0.5, 0.6667, 0.4962], ["Si", 0.5, 0.1667, 0.4962], ["Si", 0.6667, 0.5, 0.4962], ["Si", 0.8333, 0.8333, 0.4962], ["Si", 0.6667, 1.0, 0.4962], ["Si", 0.8333, 0.3333, 0.4962], ["Si", 0.0, 0.6667, 0.4962], ["Si", 0.0, 0.1667, 0.4962], ["C", 0.1667, 0.6667, 0.4822], ["C", 0.3333, 0.0, 0.4822], ["C", 0.1667, 0.1667, 0.4822], ["C", 0.3333, 0.5, 0.4822], ["C", 0.5, 0.8333, 0.4822], ["C", 0.5, 0.3333, 0.4822], ["C", 0.6667, 0.6667, 0.4822], ["C", 0.8333, 0.0, 0.4822], ["C", 0.6667, 0.1667, 0.4822], ["C", 0.8333, 0.5, 0.4822], ["C", 0.0, 0.8333, 0.4822], ["C", 0.0, 0.3333, 0.4822], ["Si", 0.1667, 0.6667, 0.4403], ["Si", 0.3333, 0.0, 0.4403], ["Si", 0.1667, 0.1667, 0.4403], ["Si", 0.3333, 0.5, 0.4403], ["Si", 0.5, 0.8333, 0.4403], ["Si", 0.5, 0.3333, 0.4403], ["Si", 0.6667, 0.6667, 0.4403], ["Si", 0.8333, 0.0, 0.4403], ["Si", 0.6667, 0.1667, 0.4403], ["Si", 0.8333, 0.5, 0.4403], ["Si", 0.0, 0.8333, 0.4403], ["Si", 0.0, 0.3333, 0.4403], ["C", 1.0, 0.5, 0.4265], ["C", 0.1667, 0.8333, 0.4265], ["C", 0.0, 0.0, 0.4265], ["C", 0.1667, 0.3333, 0.4265], ["C", 0.3333, 0.6667, 0.4265], ["C", 0.3333, 0.1667, 0.4265], ["C", 0.5, 0.5, 0.4265], ["C", 0.6667, 0.8333, 0.4265], ["C", 0.5, 1.0, 0.4265], ["C", 0.6667, 0.3333, 0.4265], ["C", 0.8333, 0.6667, 0.4265], ["C", 0.8333, 0.1667, 0.4265], ["Si", 1.0, 0.5, 0.3845], ["Si", 0.1667, 0.8333, 0.3845], ["Si", 0.0, 0.0, 0.3845], ["Si", 0.1667, 0.3333, 0.3845], ["Si", 0.3333, 0.6667, 0.3845], ["Si", 0.3333, 0.1667, 0.3845], ["Si", 0.5, 0.5, 0.3845], ["Si", 0.6667, 0.8333, 0.3845], ["Si", 0.5, 1.0, 0.3845], ["Si", 0.6667, 0.3333, 0.3845], ["Si", 0.8333, 0.6667, 0.3845], ["Si", 0.8333, 0.1667, 0.3845], ["C", 0.1667, 0.6667, 0.3705], ["C", 0.3333, 0.0, 0.3705], ["C", 0.1667, 0.1667, 0.3705], ["C", 0.3333, 0.5, 0.3705], ["C", 0.5, 0.8333, 0.3705], ["C", 0.5, 0.3333, 0.3705], ["C", 0.6667, 0.6667, 0.3705], ["C", 0.8333, 0.0, 0.3705], ["C", 0.6667, 0.1667, 0.3705], ["C", 0.8333, 0.5, 0.3705], ["C", 0.0, 0.8333, 0.3705], ["C", 0.0, 0.3333, 0.3705], ["H", 0.1667, 0.6667, 0.3468], ["H", 0.3333, 0.0, 0.3468], ["H", 0.1667, 0.1667, 0.3468], ["H", 0.3333, 0.5, 0.3468], ["H", 0.5, 0.8333, 0.3468], ["H", 0.5, 0.3333, 0.3468], ["H", 0.6667, 0.6667, 0.3468], ["H", 0.8333, 0.0, 0.3468], ["H", 0.6667, 0.1667, 0.3468], ["H", 0.8333, 0.5, 0.3468], ["H", 0.0, 0.8333, 0.3468], ["H", 0.0, 0.3333, 0.3468], ["Si", 0.9982, 0.5015, 0.0012], ["Si", 0.1653, 0.8346, 0.9991], ["Si", 0.9989, 0.0015, 0.9967], ["Si", 0.1658, 0.342, 0.9998], ["Si", 0.3343, 0.6725, 0.0009], ["Si", 0.343, 0.1662, 0.0017], ["Si", 0.4933, 0.4948, 0.9999], ["Si", 0.6636, 0.8257, 1.0], ["Si", 0.4975, 0.9933, 0.9977], ["Si", 0.6669, 0.3387, 0.9998], ["Si", 0.8364, 0.6647, 0.0017], ["Si", 0.8286, 0.1674, 0.9982], ["C", 0.1656, 0.6677, 0.0139], ["C", 0.3334, 0.9961, 0.0141], ["C", 0.1697, 0.1705, 0.0113], ["C", 0.3323, 0.5042, 0.014], ["C", 0.5018, 0.833, 0.0143], ["C", 0.5013, 0.3353, 0.0152], ["C", 0.666, 0.661, 0.0134], ["C", 0.8318, 0.9998, 0.0123], ["C", 0.6625, 0.1666, 0.0123], ["C", 0.8338, 0.4997, 0.0153], ["C", 0.9993, 0.8361, 0.0133], ["C", 0.9966, 0.3333, 0.0133], ["Si", 0.1665, 0.667, 0.0558], ["Si", 0.3336, 0.9988, 0.0557], ["Si", 0.1668, 0.1671, 0.0548], ["Si", 0.3332, 0.5009, 0.0558], ["Si", 0.5005, 0.8338, 0.0558], ["Si", 0.5006, 0.3338, 0.0562], ["Si", 0.6665, 0.6653, 0.0557], ["Si", 0.8331, 0.9999, 0.0548], ["Si", 0.6651, 0.166, 0.0549], ["Si", 0.8331, 0.4995, 0.0565], ["Si", 0.9999, 0.8344, 0.0554], ["Si", 0.9991, 0.3331, 0.0556], ["C", 0.1667, 0.5, 0.0697], ["C", 0.3333, 0.8333, 0.0697], ["C", 0.1667, 1.0, 0.0697], ["C", 0.3333, 0.3333, 0.0697], ["C", 0.5, 0.6667, 0.0697], ["C", 0.5, 0.1667, 0.0697], ["C", 0.6667, 0.5, 0.0697], ["C", 0.8333, 0.8333, 0.0697], ["C", 0.6667, 1.0, 0.0697], ["C", 0.8333, 0.3333, 0.0697], ["C", 0.0, 0.6667, 0.0697], ["C", 0.0, 0.1667, 0.0697], ["Si", 0.1667, 0.5, 0.1117], ["Si", 0.3333, 0.8333, 0.1117], ["Si", 0.1667, 1.0, 0.1117], ["Si", 0.3333, 0.3333, 0.1117], ["Si", 0.5, 0.6667, 0.1117], ["Si", 0.5, 0.1667, 0.1117], ["Si", 0.6667, 0.5, 0.1117], ["Si", 0.8333, 0.8333, 0.1117], ["Si", 0.6667, 1.0, 0.1117], ["Si", 0.8333, 0.3333, 0.1117], ["Si", 0.0, 0.6667, 0.1117], ["Si", 0.0, 0.1667, 0.1117], ["C", 0.1667, 0.6667, 0.1257], ["C", 0.3333, 0.0, 0.1257], ["C", 0.1667, 0.1667, 0.1257], ["C", 0.3333, 0.5, 0.1257], ["C", 0.5, 0.8333, 0.1257], ["C", 0.5, 0.3333, 0.1257], ["C", 0.6667, 0.6667, 0.1257], ["C", 0.8333, 0.0, 0.1257], ["C", 0.6667, 0.1667, 0.1257], ["C", 0.8333, 0.5, 0.1257], ["C", 0.0, 0.8333, 0.1257], ["C", 0.0, 0.3333, 0.1257], ["Si", 0.1667, 0.6667, 0.1676], ["Si", 0.3333, 0.0, 0.1676], ["Si", 0.1667, 0.1667, 0.1676], ["Si", 0.3333, 0.5, 0.1676], ["Si", 0.5, 0.8333, 0.1676], ["Si", 0.5, 0.3333, 0.1676], ["Si", 0.6667, 0.6667, 0.1676], ["Si", 0.8333, 0.0, 0.1676], ["Si", 0.6667, 0.1667, 0.1676], ["Si", 0.8333, 0.5, 0.1676], ["Si", 0.0, 0.8333, 0.1676], ["Si", 0.0, 0.3333, 0.1676], ["C", 1.0, 0.5, 0.1814], ["C", 0.1667, 0.8333, 0.1814], ["C", 0.0, 0.0, 0.1814], ["C", 0.1667, 0.3333, 0.1814], ["C", 0.3333, 0.6667, 0.1814], ["C", 0.3333, 0.1667, 0.1814], ["C", 0.5, 0.5, 0.1814], ["C", 0.6667, 0.8333, 0.1814], ["C", 0.5, 1.0, 0.1814], ["C", 0.6667, 0.3333, 0.1814], ["C", 0.8333, 0.6667, 0.1814], ["C", 0.8333, 0.1667, 0.1814], ["Si", 1.0, 0.5, 0.2234], ["Si", 0.1667, 0.8333, 0.2234], ["Si", 0.0, 0.0, 0.2234], ["Si", 0.1667, 0.3333, 0.2234], ["Si", 0.3333, 0.6667, 0.2234], ["Si", 0.3333, 0.1667, 0.2234], ["Si", 0.5, 0.5, 0.2234], ["Si", 0.6667, 0.8333, 0.2234], ["Si", 0.5, 1.0, 0.2234], ["Si", 0.6667, 0.3333, 0.2234], ["Si", 0.8333, 0.6667, 0.2234], ["Si", 0.8333, 0.1667, 0.2234], ["C", 0.1667, 0.6667, 0.2374], ["C", 0.3333, 0.0, 0.2374], ["C", 0.1667, 0.1667, 0.2374], ["C", 0.3333, 0.5, 0.2374], ["C", 0.5, 0.8333, 0.2374], ["C", 0.5, 0.3333, 0.2374], ["C", 0.6667, 0.6667, 0.2374], ["C", 0.8333, 0.0, 0.2374], ["C", 0.6667, 0.1667, 0.2374], ["C", 0.8333, 0.5, 0.2374], ["C", 0.0, 0.8333, 0.2374], ["C", 0.0, 0.3333, 0.2374], ["H", 0.1667, 0.6667, 0.2611], ["H", 0.3333, 0.0, 0.2611], ["H", 0.1667, 0.1667, 0.2611], ["H", 0.3333, 0.5, 0.2611], ["H", 0.5, 0.8333, 0.2611], ["H", 0.5, 0.3333, 0.2611], ["H", 0.6667, 0.6667, 0.2611], ["H", 0.8333, 0.0, 0.2611], ["H", 0.6667, 0.1667, 0.2611], ["H", 0.8333, 0.5, 0.2611], ["H", 0.0, 0.8333, 0.2611], ["H", 0.0, 0.3333, 0.2611], ["N", 0.0032, 0.7684, 0.7069], ["O", 0.6269, 0.6726, 0.8331], ["B", 0.0144, 0.1613, 0.7184], ["O", 0.8537, 0.6486, 0.964], ["O", 0.1694, 0.1854, 0.8416], ["B", 0.1951, 0.7594, 0.7845], ["O", 0.1686, 0.3614, 0.9633], ["Y", 0.6847, 0.3556, 0.8575], ["O", 0.3115, 0.8807, 0.7711], ["N", 0.8384, 0.0596, 0.8825], ["O", 0.392, 0.1083, 0.8429], ["O", 0.5331, 0.4174, 0.8367], ["O", 0.1963, 0.6338, 0.7896], ["O", 0.8339, 0.1698, 0.6429], ["B", 0.905, 0.6111, 0.7026], ["O", 0.8204, 0.1657, 0.9622], ["O", 0.6531, 0.8273, 0.6446], ["O", 0.6659, 0.1778, 0.699], ["N", 0.7433, 0.5583, 0.6925], ["O", 0.2613, 0.1281, 0.7778], ["Y", 0.4715, 0.6631, 0.6787], ["O", 0.6728, 0.362, 0.9637], ["Y", 0.6374, 0.568, 0.9312], ["O", 0.5478, 0.966, 0.8178], ["N", 0.8727, 0.5595, 0.8401], ["Y", 0.8461, 0.3439, 0.6712], ["B", 0.7375, 0.0998, 0.8841], ["N", 0.0412, 0.8657, 0.8765], ["B", 0.5077, 0.5311, 0.8331], ["Y", 0.047, 0.6501, 0.8741], ["N", 0.3128, 0.6878, 0.7111], ["Y", 0.7683, 0.1135, 0.8039], ["O", 0.7067, 0.2736, 0.8127], ["O", 0.4723, 0.478, 0.964], ["O", 0.8256, 0.6549, 0.6433], ["B", 0.6441, 0.4543, 0.7631], ["O", 0.2449, 0.7927, 0.8456], ["Y", 0.1115, 0.9729, 0.6752], ["O", 0.9754, 0.0225, 0.7087], ["O", 0.5046, 0.8025, 0.8692], ["Y", 0.1379, 0.9273, 0.7483], ["Y", 0.0495, 0.2736, 0.8696], ["Y", 0.1516, 0.957, 0.8348], ["O", 0.9034, 0.855, 0.7676], ["O", 0.37, 0.1687, 0.9659], ["Y", 0.4782, 0.1178, 0.7958], ["Y", 0.1573, 0.6791, 0.6766], ["O", 0.952, 0.2331, 0.705], ["B", 0.9215, 0.5751, 0.9498], ["B", 0.7102, 0.575, 0.6622], ["O", 0.2943, 0.0799, 0.7103], ["N", 0.4633, 0.5893, 0.9032], ["Y", 0.1675, 0.2786, 0.7984], ["Y", 0.0261, 0.847, 0.9287], ["B", 0.2403, 0.3617, 0.6695], ["Y", 0.403, 0.9566, 0.8781], ["O", 0.6573, 0.8022, 0.9642], ["Y", 0.2145, 0.2017, 0.944], ["Y", 0.7927, 0.9822, 0.9379], ["Y", 0.7908, 0.0018, 0.6761], ["Y", 0.146, 0.4666, 0.732], ["B", 0.3815, 0.8294, 0.9473], ["O", 0.9983, 0.3124, 0.8244], ["Y", 0.794, 0.6567, 0.8047], ["N", 0.6435, 0.828, 0.7092], ["O", 0.1206, 0.2294, 0.7392], ["Y", 0.2436, 0.5265, 0.9258], ["O", 0.9719, 0.9962, 0.6445], ["O", 0.7954, 0.7894, 0.9136], ["O", 0.3125, 0.1524, 0.6453], ["N", 0.3109, 0.4073, 0.6944], ["Y", 0.7659, 0.2947, 0.7402], ["O", 0.5641, 0.5248, 0.6485], ["B", 0.9226, 0.9471, 0.7907], ["N", 0.9562, 0.5086, 0.7076], ["O", 0.5568, 0.3092, 0.7558], ["O", 0.1585, 0.8312, 0.9633], ["O", 0.4957, 0.9986, 0.6445], ["O", 0.2112, 0.3025, 0.9028], ["O", 0.1652, 0.3261, 0.6453], ["O", 0.9623, 0.3524, 0.7648], ["O", 0.3319, 0.7961, 0.918], ["O", 0.0991, 0.4823, 0.8876], ["O", 0.9883, 0.5123, 0.9641], ["O", 0.3345, 0.6943, 0.9638], ["Y", 0.3644, 0.2724, 0.8746], ["O", 0.012, 0.5087, 0.6431], ["Y", 0.7735, 0.7425, 0.7268], ["Y", 0.9587, 0.4738, 0.8032], ["N", 0.0025, 0.0086, 0.9579], ["O", 0.3362, 0.456, 0.7643], ["O", 0.6602, 0.3203, 0.6441], ["O", 0.338, 0.1021, 0.906], ["O", 0.9129, 0.8923, 0.8192], ["Y", 0.4933, 0.8567, 0.74], ["B", 0.4755, 0.5759, 0.7683], ["B", 0.4834, 0.698, 0.8869], ["O", 0.3225, 0.6644, 0.6451], ["O", 0.1644, 0.8421, 0.6448], ["O", 0.4927, 0.7098, 0.7748], ["O", 0.9478, 0.0819, 0.7871], ["N", 0.6422, 0.1438, 0.8875], ["N", 0.483, 0.9682, 0.9592], ["Y", 0.5426, 0.186, 0.9344], ["O", 0.5835, 0.383, 0.8995], ["N", 0.6061, 0.5656, 0.7643], ["Y", 0.821, 0.8384, 0.8683], ["O", 0.0755, 0.7732, 0.7905], ["Y", 0.4842, 0.1475, 0.6727], ["Y", 0.3503, 0.2858, 0.7347], ["Y", 0.4056, 0.7363, 0.8212], ["O", 0.3701, 0.5058, 0.828], ["O", 0.9307, 0.5997, 0.92], ["O", 0.7888, 0.4986, 0.7694], ["O", 0.6381, 0.0842, 0.7631]]}, "definitions": "The barrier for holes is the channel's valence edge less the insulator's, and that for electrons is the insulator's conduction edge less the channel's. By our own rule, the glass's valence edge passes over one filled level for every 20 anions, which in oxides usually puts it 0.2 to 0.7 eV under the highest, and with nitrogen can put it further. Its conduction edge passes over up to as many empty levels that are spread over fewer than ten atoms.", "run_times": ["r²SCAN and HSE06 on the channel's crystal (8 atoms): 8 s on 16 vCPUs (Intel Xeon).", "melt, quench and vibrations of the glass with PET-MAD, 6 runs (111 atoms): 1,964 to 2,758 s each on 4 vCPUs (AMD EPYC).", "r²SCAN relaxation of the glass in the DFT code, 6 runs (111 atoms): 169 to 713 s each on 16 vCPUs (Intel Xeon).", "levels of the glass in the DFT code, once with HSE06 and twice with dielectric-dependent PBE0, 6 runs (111 atoms): 288 to 372 s each on 16 vCPUs (Intel Xeon).", "melt and quench of the insulator on the channel with PET-MAD, 10 runs (283 atoms): 841 to 4,399 s each on 16 vCPUs (AMD EPYC, Intel Xeon).", "r²SCAN relaxation of the stack in the DFT code, 10 runs (379 atoms): 277 to 618 s each on 16 vCPUs (Intel Xeon)."]}